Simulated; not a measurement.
{"formula": "FeIn3Ti2O10", "space_group": "P2_1", "property": "surface energy and band edges", "of": {"face": "(1 0 1)", "termination": "O, with O at 0.22 Å and TiO2 at 0.41 Å beneath it as cut"}, "method": {"name": "r²SCAN+U (U = 2.5 eV on Fe and 1.4 eV on Ti) on a slab", "program": "dft", "known_error": "Magnets with a gap are untested, and on ten faces of other crystals ionisation energies were on average 0.8 eV too low in r²SCAN and 0.4 eV off in HSE06, and up to 1.7 and 1.1 too low. No slab in those tests had a U."}, "notes": ["The slab was started in the crystal's magnetic order, and no other was tried at the face.", "The band edges are the crystal's own, and leave out the face's states in the gap.", "The moments are sizes, for each element's outermost atoms, however deep those lie. Each is within a sphere whose radius is about 0.4 of its atom's shortest bond, so a change in that bond at the face changes the value by that alone.", "The cut breaks 7.9 Ti–O (1.84 to 2.02 Å), 5.9 In–O (2.16 to 2.27 Å) and 2.0 Fe–O (2.08 Å) bonds per nm², for the two new faces together.", "With a U, the d or f electrons at a face may have several states, and no other was sought.", "The slab is bare and stoichiometric. A learned potential (PET-OMat) chose its cut and starting positions, from which r²SCAN+U relaxed it, with its middle held. A reconstruction may have been missed.", "The remaining notes are on the crystal's structure and ground state.", "In our tests on oxides, the gap in r²SCAN with a U missed measured ones by 0.5 eV on average, and was about as often too wide as too narrow.", "r²SCAN+U can choose the wrong magnetic order, or give one to a crystal that really has none."], "caution": "Some of these results are doubtful; see the notes after them.", "values": {"surface_energy_J_per_m2": 1.06, "ionisation_energy_eV": 6.87, "electron_affinity_eV": 4.28, "gap_at_face_eV": 2.44, "filled_surface_states_above_valence_top_eV": 0.15, "tensile_surface_stress_averaged_over_directions_N_per_m": 1.5, "outer_atoms_move_out_from_slab_middle_A": {"O": 0.01}, "moment_within_spheres_of_topmost_atoms_μB": {"Fe": 3.79}, "their_moment_within_spheres_in_the_crystal_μB": {"Fe": 3.92}}, "structure": {"cell": {"a": 5.925, "b": 10.119, "c": 6.411, "beta": 107.94}, "sites": [["Fe", "2a", 0.1901, 0, 0.493], ["In", "2a", 0.2289, 0.823, 0.9968], ["In", "2a", 0.2489, 0.153, 0.0027], ["In", "2a", 0.2712, 0.4882, 0.005], ["Ti", "2a", 0.2572, 0.6575, 0.5006], ["Ti", "2a", 0.303, 0.3101, 0.5093], ["O", "2a", 0.0531, 0.1985, 0.5031], ["O", "2a", 0.1061, 0.9881, 0.1641], ["O", "2a", 0.1411, 0.6559, 0.1689], ["O", "2a", 0.1431, 0.4727, 0.5005], ["O", "2a", 0.168, 0.32, 0.1714], ["O", "2a", 0.3359, 0.9888, 0.8323], ["O", "2a", 0.3601, 0.6562, 0.8321], ["O", "2a", 0.374, 0.8381, 0.4965], ["O", "2a", 0.3886, 0.3202, 0.8311], ["O", "2a", 0.4372, 0.1208, 0.494]], "relaxed_in": "r²SCAN+U (U = 2.5 eV on Fe and 1.4 eV on Ti)", "starting_structure": "a calculated one from the Materials Project", "slab": {"atoms": 320, "thickness_A": 18.1, "surface_cell": {"a": 10.12, "b": 19.96, "gamma": 90.0}}}, "ground_state": {"method": "r²SCAN+U", "program": "dft", "energy_above_hull_meV_per_atom": 11, "magnetic_order": "antiferromagnetic"}, "notes_on_the_results": {"notes": ["Relaxing forms new Fe–O bonds of 2.06 Å in place of severed ones.", "It moves O atoms by up to 1.4 Å, so the values are of a face that has rearranged, and may no longer end as it was cut.", "HSE06 wasn't run on this slab, and so gives no band edges, but it gives the crystal a gap of 3.56 eV.", "Another cut of this face gives 1.03 J/m²."]}, "run_times": {"this_property": ["The learned potential PET-OMat, first guess at the structure, which DFT may not use (64 atoms): 8 s on 4 vCPUs (Intel Xeon).", "The learned potential PET-OMat, screening and relaxations of candidate slabs, 7 runs: from 8 s (at most 96 atoms) to 14 min (at most 200 atoms, 11 faces) on 16 vCPUs, summing to 24 min.", "r²SCAN+U relaxation in a fixed cell, 8 runs (spin-polarised, cell with vacuum): from 2.4 min (192 atoms, 2 k-points, 7 steps) to 12 min (320 atoms, 2 k-points, 8 steps) on 16 vCPUs, summing to 48 min.", "r²SCAN+U single point, 19 runs (spin-polarised): from 31 s (64 atoms, 28 k-points) to 19 min (320 atoms, 4 k-points, cell with vacuum) on 16 vCPUs, summing to 1.8 h.", "r²SCAN+U single point, 2 runs (spin-polarised, cell with vacuum): 43 min (192 atoms, 50 k-points) and 43 min (128 atoms, 60 k-points) on 32 vCPUs (Intel Xeon).", "r²SCAN+U single point with band energies, 2 runs (320 atoms, 4 k-points, bands at 9 k-points, spin-polarised, cell with vacuum): 8.6 to 9.0 min each on 32 vCPUs (AMD EPYC).", "r²SCAN+U single point with band energies, 3 runs (spin-polarised): from 33 s (64 atoms, 12 k-points, bands at 1 k-point) to 13 min (192 atoms, 4 k-points, bands at 12 k-points, cell with vacuum) on 16 vCPUs (Intel Xeon), summing to 25 min.", "HSE06 single point with band energies (64 atoms, 8 k-points, bands at 2 k-points, spin-polarised): 98 s on 32 vCPUs (AMD EPYC).", "HSE06 single point, 2 runs (128 atoms, 2 k-points, spin-polarised, cell with vacuum): 6.7 to 10 min each on 16 vCPUs (Intel Xeon).", "Together these used 114 vCPU-hours.", "These runs were for 7 cuts of its faces together."]}}